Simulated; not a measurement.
{"formula": "Ca3SeS2", "space_group": "P-3m1", "property": "point defect", "of": {"defect": "La on Ca's site", "site": ["Ca", "2d", "1/3", "2/3", 0.3255]}, "method": {"name": "r²SCAN supercell at one k-point, searched from several starting structures in PBEsol, corrected for its size, and set against HSE06's band edges", "program": "VASP 6.6.1, with our DFT code for the band edges and the permittivity, and pydefect 0.10.1 for the correction"}, "notes": ["Charges from +1 to −1 were calculated, in a supercell of 54 atoms whose images lie 12.2 Å apart. There, at one mean-value k-point, away from Γ, VASP relaxed eleven defect structures with PBEsol, and then, with r²SCAN, the best at each charge that the defect held. A relaxation stops, often at its first step in the second functional, once it is predicted to gain under 4 meV more in the first or 8 meV in the second, and that gain is counted. One that runs out of steps may have up to 50 meV left. The size correction (after Kumagai and Oba) uses a static permittivity of 10.9 to 11.0 by axis. Of two sites it is on the one that is lowest at a charge of +1, by 0.01 eV in PBEsol. Its other charges were started only there, and on another site its levels may differ.", "The remaining notes are on the crystal's structure and ground state.", "The gap in r²SCAN is typically 20 to 30% too narrow, by our tests."], "caution": "Some of these results are doubtful; see the notes after them.", "values": {"host_band_gap_eV": 3.11, "stable_charges": [1, 0], "transition_levels": [{"charges": "+1/0", "above_valence_band_eV": 3.06, "below_conduction_band_eV": 0.05, "kind": "shallow donor"}], "formation_energy_with_fermi_level_at_valence_band_top_eV": {"+1": -2.23, "0": 0.83}, "formation_energy_with_fermi_level_in_mid_gap_eV": -0.68, "growth_for_these_energies": {"favours_the_defect": "most", "chemical_potentials_from_elements_at_0_K_eV": {"La": 0.0, "Ca": -0.05}, "in_equilibrium_with": ["the phases into which the crystal would decompose, in its place", "solid CaS from the Materials Project", "solid LaS from the Materials Project"]}}, "structure": {"cell": {"a": 4.083, "c": 10.008}, "sites": [["Ca", "1a", 0, 0, 0], ["Ca", "2d", "1/3", "2/3", 0.3255], ["Se", "1b", 0, 0, 0.5], ["S", "2d", "1/3", "2/3", 0.8372]], "relaxed_in": "r²SCAN", "starting_structure": "a calculated one from the Open Quantum Materials Database"}, "ground_state": {"method": "r²SCAN", "program": "our DFT code", "energy_above_hull_meV_per_atom": 7, "magnetic_order": "none"}, "notes_on_the_results": {"notes": ["Aligned by the mean electrostatic potential, HSE06's valence-band top lies 0.34 eV below r²SCAN's, and its conduction-band bottom 0.21 eV above r²SCAN's, whose gap is 2.57 eV with the supercell's settings. Unless it is said below, a deep level stays put while those edges move, so its depth changes by that edge's shift.", "The level (+1/0) is shallow: no deeper state of its electron was found by a search that began in PBEsol, and a hydrogen-like model with a calculated band mass of 0.42 free-electron masses binds it by roughly 0.047 eV.", "At a charge of +1, it has 3 S at 2.87 Å and 3 Se at 2.95 Å, where Ca had 3 S at 2.86 Å and 3 Se at 2.93 Å.", "These energies put the crystal 7 meV per atom above its competing phases of other formulas, which is within the functional's error, so it is taken as level with them, which narrows the chemical potentials' range or fixes them.", "Where La has a partly filled d or f shell, its levels are less sure, since r²SCAN misplaces such a shell. At a charge of −1 the extra electrons spread widely from each of the search's usual starting structures that settled in PBEsol, whose conduction band lies too low. So four distorted starting structures were relaxed again at a k-point where that band lies 0.56 eV higher. None gave a settled structure with those electrons localised in the gap. A DX centre isn't ruled out.", "With the Fermi level less than 2.23 eV above the valence-band top its energy is below zero, so it would form until it had pushed the Fermi level back.", "Only the nearest neighbours are listed, so longer bonds may be left out. HSE06 often makes so wide a gap too narrow, by a few tenths of an eV or, in the widest, by over 2 eV, so levels may lie further from one edge or both than is given, and one just inside the true gap may be missed. The edges' error also passes into the formation energies of charged states, and of those with a shallow or localised carrier."], "on_the_method": {"known_error": "Twenty donors' levels were 0.15 eV from measured ones on average, but the seven deeper than 0.1 eV were 0.4 off and the worst 1.4; formation energies were 0.5 eV off for Schottky and Frenkel pairs, nearly all in halides, and a like calculation of neutral oxygen vacancies was 0.8 eV off."}}, "run_times": {"this_property": ["Our DFT code, r²SCAN single point (6 atoms, 72 k-points): 5 s on 4 vCPUs (Intel Xeon).", "Our DFT code, HSE06 single point (6 atoms, 72 k-points): 17 s on 16 vCPUs (AMD EPYC).", "Our DFT code, r²SCAN single point with band energies (6 atoms, 144 k-points, bands at 4 k-points): 5 s on 4 vCPUs (Intel Xeon).", "Our DFT code, r²SCAN DFPT Γ-point phonons, permittivity and Born charges with their ground state (6 atoms, 72 k-points, further k-points of its own for the field's response): 41 s on 4 vCPUs (Intel Xeon).", "pydefect, finite-size charge corrections, 10 runs: 2 to 3 s each on 4 vCPUs (Intel Xeon), summing to 23 s.", "Its runs, timed or not, include those on the perfect crystal, and any on an element, but not those behind its hull of competing phases."]}}